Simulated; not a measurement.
{"formula": "YbFeO3", "space_group": "Pnma", "property": "relaxed structure and ground state", "method": {"name": "revPBE", "program": "dft", "in_general": "The crystal is relaxed with density functional theory in a plane-wave PAW code, using revPBE, a GGA functional, with spin. DFT starts from a learned potential's guess (PET-MAD or PET-OMat) where that lies near the starting structure, and from the starting structure too where the guess goes far. A few collinear magnetic orders are tried wherever a moment survives, and the relaxation keeps the starting symmetry unless such an order lowers it. All this is at 0 K, for perfectly ordered crystals, without zero-point energy, spin–orbit coupling, a Hubbard U or long-range dispersion forces.", "caveats": ["The ground state's runs didn't search the filling of the open d or f shell, so a state of lower energy, perhaps with a gap, may have been missed."]}, "notes": ["Yb's 4f electrons are in the valence. Functionals often place such levels poorly, and we haven't tested revPBE on them."], "values": {"volume_Å3_per_atom": 11.36, "density_g_per_cm3": 8.09, "formation_energy_eV_per_atom": -1.97, "band_gap_eV": 0.0, "magnetic_order": "antiferromagnetic", "net_spin_moment_μB_per_formula_unit": 0.0, "largest_atomic_spin_moment_μB": 2.79}, "structure": {"cell": {"a": 5.765, "b": 7.469, "c": 5.278}, "sites": [["Yb", "4c", 0.0821, 0.25, 0.4838], ["Fe", "4a", 0, 0, 0], ["O", "4c", 0.4764, 0.25, 0.5975], ["O", "8d", 0.1757, 0.549, 0.7074]], "relaxed_in": "revPBE", "starting_structure": "a measured one from the Crystallography Open Database", "before_relaxation": {"space_group": "Pnma", "cell": {"a": 5.557, "b": 7.57, "c": 5.233}, "sites": [["Yb", "4c", 0.0708, 0.25, 0.4806], ["Fe", "4a", 0, 0, 0], ["O", "4c", 0.4537, 0.25, 0.6169], ["O", "8d", 0.1923, 0.5599, 0.6886]]}}, "measured": ["Measured at an unlisted temperature: a = 5.557 Å, b = 7.570 Å and c = 5.233 Å (Marezio et al., Acta Crystallographica B 26, 2008, 1970; COD 2107089). The relaxed volume is 3.2% larger. In the measured cell, the relaxed fractional coordinates put every atom within 0.17 Å of its measured place."], "notes_on_the_results": {"notes": ["Relaxed YbFeO₃: space group Pnma, 20 atoms in the primitive cell, 11.36 Å³ per atom, 8.09 g/cm³", "Neighbours: Yb has 8 O at 2.29 to 2.58 Å [1 more O at 3.13 Å]. Fe has 6 O (2 at 1.88, 2 at 1.94 and 2 at 2.20 Å) [FeO₆ octahedron, uneven bonds]. O1 has 2 Fe at 1.94 Å (148° apart) and 2 Yb at 2.29 and 2.35 Å. O2 has 2 Fe at 1.88 and 2.20 Å and 3 Yb (1 at 2.34, 1 at 2.52 and 1 at 2.58 Å). The shortest Yb–Fe distance is 3.05 Å, Fe–Fe 3.73 Å and Yb–Yb 3.79 Å.", "Formation energy: −1.970 eV per atom, from fcc Yb (space group Fm-3m), ferromagnetic bcc Fe (space group Im-3m) and O₂ molecules.", "Magnetism: undecided, since an order in a larger cell might lie lower by a rougher run, and the search that included it couldn't be completed. The results here are for the lowest of the others, which is antiferromagnetic, with no net moment. Fe spins are parallel out to 3.73 Å, and opposed in half of the Fe–Fe pairs at 3.91 Å and in all at 5.28 Å. Yb spins are opposed in half of the Yb–Yb pairs at 3.79 Å and in none at 3.86 Å. The spins form (001) layers 2.6 Å apart, two up and two down. The pairs of Fe spins that O bridges at over 140° are Fe–O–Fe at 3.73 Å (148°), all parallel; and Fe–O–Fe at 3.91 Å (147°), half opposed. The moments within atomic spheres, whose radii are about 0.4 of each atom's shortest bond and so grow with it, are Yb ±0.52; Fe ±2.79; O1 ±0.11; O2 ±0.14 and ±0.05 μB.", "This is the lowest state found from 19 collinear starts. On the structure relaxed from parallel spins, rougher runs with fewer k-points give the states these energies in meV per Yb or Fe atom, by the share of pairs that are opposed: parallel, 0; this order (none of Fe–Fe at 3.77 Å, half at 3.84 Å, none at 5.58 Å and none of Fe–Yb at 3.06 Å), +7.4; none of Fe–Fe at 3.77 Å, all at 3.84 Å, none at 5.58 Å and all of Fe–Yb at 3.06 Å, +14.8; all of Fe–Fe at 3.77 Å, all at 3.84 Å, none at 5.58 Å and half of Fe–Yb at 3.06 Å, +33. With each relaxed and with the full k-points, this state lies 3.7 meV per Yb or Fe atom below parallel spins. The list leaves out further states, from +15.9 up.", "This order shifts atoms by up to 0.03 Å, which is averaged out in the structure above. Before that averaging, Fe has 6 O at 1.87 to 2.24 Å; half of Yb has 8 O at 2.29 to 2.59 Å and half has 8 O at 2.30 to 2.58 Å.", "Band gap (revPBE): none, so it is a metal. The density of states at the Fermi level, averaged over about 0.1 eV, is 1.64 per eV per atom."]}, "run_times": {"this_calculation": ["revPBE single point, 15 runs (20 atoms): from 12 s (90 k-points, light settings) to 6.1 min (54 k-points, spin-polarised) on 4 vCPUs, summing to 42 min.", "revPBE single point, 16 runs (spin-polarised): from 20 s (20 atoms, 72 k-points, light settings) to 12 min (40 atoms, 210 k-points) on 16 vCPUs, summing to 58 min.", "revPBE single point, 2 runs (40 atoms, spin-polarised): 7.0 min (210 k-points) and 29 min (256 k-points) on 32 vCPUs.", "revPBE relaxation, 5 runs (spin-polarised): from 2.6 min (20 atoms, 200 k-points, 10 steps) to 16 min (40 atoms, 96 k-points, 13 steps) on 16 vCPUs, summing to 36 min.", "revPBE relaxation, 2 runs (spin-polarised): 48 min (40 atoms, 96 k-points, 12 steps) and 7.0 h (80 atoms, 48 k-points, 14 steps) on 32 vCPUs (AMD EPYC).", "revPBE single point, with its SCF unconverged (20 atoms, 90 k-points, spin-polarised, light settings): 3.5 min on 4 vCPUs (Intel Xeon).", "revPBE single point, with its SCF unconverged, 2 runs (80 atoms, 128 k-points, spin-polarised): 1.9 to 2.8 h each on 32 vCPUs (Intel Xeon).", "revPBE relaxation, with its SCF unconverged, 2 runs (spin-polarised): 18 min (80 atoms, 48 k-points) and 24 min (40 atoms, 96 k-points, 6 steps) on 16 vCPUs (Intel Xeon).", "revPBE single point, out of memory (80 atoms, 128 k-points, spin-polarised): 2 s on 32 vCPUs (Intel Xeon).", "revPBE single point with band energies (40 atoms, 210 k-points, bands at 116 k-points, spin-polarised): 15 min on 16 vCPUs (Intel Xeon).", "Together these used 461 vCPU-hours."]}}